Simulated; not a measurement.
{"formula": "Ba2Mg6AgAl", "space_group": "R-3m", "property": "relaxed structure and formation energy", "method": {"name": "r²SCAN", "program": "dft", "known_error": "On alloys and other crystals with few anions or none in our tests, it missed measured formation enthalpies by 0.05 eV per atom and volumes by 1.5% on average. Its competing phases and elements may have used any of our builds. Put on one zero, their energies agreed within 0.13 meV per atom in nine of ten, but about one magnetic run in fifty ended in another state."}, "notes": ["A learned potential took the relaxation's first steps, and DFT finished it. No distortion of lower symmetry was looked for, except any that an order of spins or orbitals brings, so the crystal may be unstable against one.", "The hull is built from a list of measured and predicted phases of these elements, in the same method. Most of those were relaxed by a learned potential and then loosely by DFT, which in a few left the potential's cell as it was.", "In our tests the cohesive energies of 22 transition metals missed by 0.4 eV per atom on average, and a compound carries its elements' errors in proportion.", "The states at the Fermi level are averaged over about 0.1 eV.", "The formation energy is relative to bcc Ba, hcp Mg, fcc Ag and fcc Al.", "Our list of phases has no other structure of this formula, so none was compared."], "values": {"formation_energy_eV_per_atom": -0.088, "energy_above_hull_meV_per_atom": 70, "cohesive_energy_eV_per_atom": 2.17, "band_gap_eV": 0.0, "states_at_fermi_level_per_eV_per_atom": 0.46, "unenhanced_sommerfeld_coefficient_mJ_per_K2_per_mol_of_atoms": 1.09, "density_g_per_cm3": 3.1, "volume_Å3_per_atom": 29.71, "magnetic_order": "none", "dimensions_of_bonding": 3, "is_polar": false, "nearest_neighbours_Å": {"Mg–Ag": 2.64, "Mg–Al": 2.84, "Ba–Mg": 3.85}, "neighbours": {"Ba": "12 Mg (3 at 3.85, 6 at 3.91 and 3 at 3.92 Å), 1 Ag at 4.09 Å, 3 Al at 4.28 Å and 3 Ba at 4.52 Å", "Mg": "1 Ag at 2.64 Å, 1 Al at 2.84 Å, 4 Mg (2 at 3.06 and 2 at 3.17 Å) and 4 Ba (1 at 3.85, 2 at 3.91 and 1 at 3.92 Å)", "Ag": "6 Mg at 2.64 Å and 2 Ba at 4.09 Å", "Al": "6 Mg at 2.84 Å"}, "lowest_mixture_of_other_formulas": [{"formula": "BaMg9Ag2", "space_group": "I4_1/amd", "share_of_atoms": 0.6, "formation_energy_eV_per_atom": -0.14, "structure_is_from": "Alexandria"}, {"formula": "BaMg2", "space_group": "P6_3/mmc", "share_of_atoms": 0.194, "formation_energy_eV_per_atom": -0.097, "structure_is_from": "the Materials Project"}, {"formula": "Ba4Al5", "space_group": "P6_3/mmc", "share_of_atoms": 0.18, "formation_energy_eV_per_atom": -0.292, "structure_is_from": "the Materials Project"}, {"formula": "Ba6Mg23", "space_group": "Fm-3m", "share_of_atoms": 0.026, "formation_energy_eV_per_atom": -0.084, "structure_is_from": "the Materials Project"}], "energy_above_that_mixture_meV_per_atom": 70}, "structure": {"cell": {"a": 7.271, "c": 19.471}, "sites": [["Ba", "6c", 0, 0, 0.21], ["Mg", "18h", 0.1402, 0.8598, 0.6145], ["Ag", "3a", 0, 0, 0], ["Al", "3b", 0, 0, 0.5]], "relaxed_in": "r²SCAN", "before_relaxation": {"source": "a calculated one from the Alexandria database", "space_group": "R-3m", "cell": {"a": 7.326, "c": 19.368}, "sites": [["Ba", "6c", 0, 0, 0.2104], ["Mg", "18h", 0.14, 0.86, 0.6141], ["Ag", "3a", 0, 0, 0], ["Al", "3b", 0, 0, 0.5]]}}, "notes_on_the_results": {"notes": ["No moments survive from a start with parallel spins."]}, "run_times": {"relaxation_and_ground_state": ["The learned potential PET-MAD, first guess at the structure, which DFT may not use (10 atoms): 12 s on 4 vCPUs (AMD EPYC).", "r²SCAN single point, 4 runs (10 atoms): from 7 s (5×5×5 k-mesh, light settings) to 19 s (7×7×7 k-mesh) on 4 vCPUs (Intel Xeon), summing to 56 s.", "r²SCAN relaxation (10 atoms, 5×5×5 k-mesh, 5 steps): 7 s on 16 vCPUs (Intel Xeon).", "r²SCAN single point with band energies (10 atoms, 196 k-points, bands at 101 k-points): 22 s on 16 vCPUs (Intel Xeon).", "Together these used 12 vCPU-minutes."]}}